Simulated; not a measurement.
{"material": "anatase TiO₂ with 4 Sn for Ti in 8 formula units, with its cations in a quasi-random order, stress-free", "wanted": "its permittivity, soft modes and gap, as a capacitor's dielectric", "series": ["anatase TiO₂ with 4 M for Ti in 8 formula units, with its cations in a quasi-random order, stress-free: M changes", "anatase TiO₂ with n times 1 Sn for Ti, with its cations in a quasi-random order, stress-free: the share changes"], "method": "Plane-wave PAW DFT in VASP 6.6.1 (a patched build, r10), at 0 K and without spin, in a neutral periodic cell, Ti₄Sn₄O₁₆. It has a cutoff of 600 eV, mostly the GW potentials, a correction for Pulay stress, and 8 k-points, moved a quarter of a step off Γ. Its cations' order is the one in that cell whose pair correlations are nearest to a random alloy's. The learned potential PET-MAD searched for distortions from 34 shaken starts, and PBEsol relaxed its lowest minimum. As the cell repeats, its added Sn atoms form endless sheets of sites under 4 Å apart. Each functional relaxed the atoms and the lattice itself, and went on downhill wherever a vibration at Γ was unstable, alone or with a strain, whose stiffness was taken from the learned potential. So only distortions with this cell's period were tried. Force constants are by central differences: along all 69 directions in PBEsol, and along the soft and polar ones (15 in r²SCAN+rVV10 and 16 in the LDA) in the others, with PBEsol's between the rest. Optical permittivities and Born charges are by perturbation theory, which VASP doesn't have for meta-GGAs. So each permittivity that is labelled r²SCAN+rVV10 has that functional's structure and forces, but PBEsol's optical part and Born charges on that structure. For fields of 1 MV/cm, the atoms are relaxed at fixed strain under the field's forces on their zero-field Born charges, with the symmetry that the field leaves. Gaps are on a finer mesh through Γ. A hybrid's is for the r²SCAN+rVV10 structure, as PBEsol's gap there plus the hybrid's change from it on a coarse mesh. The dielectric-dependent hybrid is PBE0 with its share of exact exchange set to 1 over PBEsol's mean optical permittivity there.", "definitions": "Permittivities are relative and at fixed strain, for one domain with classical ions at 0 K, and have no part from moving walls, hopping defects or carriers. a, b and c are the conventional axes of the ideal anatase structure, as this cell deforms them. Where it shears them, values along a, b and c are along the three perpendicular directions that lie nearest to them. A mean is a third of the trace. A numerical range is for every force constant being 0.1 eV/Å² stiffer or softer, and a permittivity is given as over a value where a direction that carries a dipole is too flat to resolve. The permittivity between two fields is the change in electric displacement over the change in field, each applied to the relaxed cell. An axis's soft mode is the lowest transverse vibration that gives at least a tenth of the ions' permittivity along it, or else the one that gives most. Where several give about a tenth, a slight change in the forces can change which that is. A negative frequency is an imaginary one. A polar distortion is one that allows a polarisation which the ions on their ideal sites wouldn't, and may be only a dopant's off-centring. Shifts are from the nearest ideal sites, less the anions' mean shift. Their polarisation has no part from the electrons, and includes that of the atoms that move around a dopant or vacancy, which isn't ferroelectricity. Space groups hold within 0.012 Å, and coordinations are Hoppe's effective ones. A cell's framework is the bonds of the cations on Ti's sites, up to 1.3 times each one's mean length. The cell counts as its phase while it keeps most of the ideal framework's bonds, gains few others, and keeps roughly its shape, so it may be tilted, distorted, or rebuilt around a dopant.", "known_errors": ["Against measurements, where the first method is judged by marks that were set beforehand. In these checks alone, a cell with any polar distortion counts as having a 1/ε of 0, since none of the measured crystals is ferroelectric.", "1/ε of rutile, anatase, SnO₂ and GeO₂ at room temperature, in r²SCAN+rVV10, PBEsol and the LDA: 7 values are off by a mean 27%, 31% and 21%, or with signs −23%, −31% and −19% (mark 20%). That misses.", "1/ε of rutile, titanates and BaZrO₃ under 50 K, in r²SCAN+rVV10, PBEsol and the LDA: 6 values are off by a mean 32%, 49% and 31%, or with signs −27%, −49% and −2.7% (mark 20%). That misses.", "1/ε between undoped oxides or their axes, in r²SCAN+rVV10, PBEsol and the LDA: 20 changes are off by 23%, 24% and 26% of their mean size (mark 50%); the sign is right in 20, 20 and 20 of 20 (mark 80%). That passes. Scored again afterwards, with each polar cell's own permittivity: 20 changes are off by 24%, 26% and 26% of their mean size; the sign is right in 20, 19 and 20 of 20.", "1/ε with doping or alloying, in rutile, perovskites and MgO, where Al in rutile has only a sign, in r²SCAN+rVV10, PBEsol and the LDA: 7 changes are off by 132%, 122% and 136% of their mean size (mark 50%); the sign is right in 8, 5 and 7 of 10 (mark 80%). That misses. Scored again afterwards, with each polar cell's own permittivity: 7 changes are off by 62%, 72% and 63% of their mean size; the sign is right in 8, 6 and 7 of 10.", "SrTiO₃'s permittivity between ±1 MV/cm at room temperature, from a fit that is probably extrapolated, and which of two directions in rutile a field lowers more, in r²SCAN+rVV10, PBEsol and the LDA: 1 value is off by 39%, 54% and 17%, or with signs 39%, 54% and 17% (mark 30%); the sign is right in 1, 1 and 1 of 1 (mark 100%). That misses.", "Undoped oxides' soft modes at room temperature, in r²SCAN+rVV10, PBEsol and the LDA: 11 values are off by a mean 17%, 27% and 15%, or with signs −14%, −27% and −9% (mark 15%). That misses.", "Undoped oxides' lattice constants at room temperature, in r²SCAN+rVV10, PBEsol and the LDA: 12 values are off by a mean 0.2%, 0.3% and 1.2%, or with signs −0.2%, −0.3% and −1.2% (mark 0.5%). That passes.", "Undoped oxides' optical permittivity, which for the first method is PBEsol's on its structure, in r²SCAN+rVV10, PBEsol and the LDA: 7 values are off by a mean 15%, 16% and 15%, or with signs 15%, 16% and 15% (mark 10%). That misses.", "Undoped oxides' gaps, mostly optical ones, in HSE06, the dielectric-dependent hybrid, r²SCAN+rVV10, PBEsol and the LDA: 18 values are off by a mean 8%, 6%, 29%, 42% and 40%, or with signs −2.6%, 3.0%, −29%, −42% and −40% (mark 10%); 11 changes are off by 38%, 20%, 38%, 48% and 43% of their mean size (mark 50%); the sign is right in 10, 11, 10, 9 and 10 of 11 (mark 80%). That passes.", "A ferroelectric cell's permittivity is that of one frozen domain. So a dopant or strain that makes it more polar can lower it here, and yet raise it at room temperature, by bringing the Curie point nearer. No such permittivity has a check against measurements.", "A finer k-mesh moved a soft mode's force constant by up to 0.1 eV/Å² in rutile, anatase and SrTiO₃, which is about 3% of a permittivity of 100, and 30% of one of 1,000. Equivalent axes can differ by as much. Four cases were repeated whole on finer meshes, which moved their gaps by under 1%.", "In the first 63 repeats in Quantum ESPRESSO, with other potentials, PBEsol's 1/ε differed by a median 3%. Soft crystals differed more: KTaO₃'s permittivity was about 330 here and 2,500 there, and BaO's 109 and 75.", "A doped cell is one arrangement, and not an average over them. So the arrangement, and the cell's shape, can decide the sign of a change, and of a trend with the share.", "The learned potential slightly favours polar forms. Of the first 135 cells that were searched again from another seed, two ended lower, by 1 and 4 meV per formula unit. "], "doubts": ["Some of these results are doubtful; see the notes after them."], "static_permittivity_along_a_b_c": {"r²SCAN+rVV10": [63.6, 63.6, 14.2], "PBEsol": [99.0, 99.0, 14.5], "LDA": [45.6, 45.6, 13.9]}, "mean_static_permittivity": {"r²SCAN+rVV10": 47.1, "PBEsol": 70.8, "LDA": 35.0}, "principal_static_permittivities": {"r²SCAN+rVV10": [14.2, 52.3, 74.9], "PBEsol": [14.5, 69.5, 128], "LDA": [13.9, 39.8, 51.4]}, "optical_permittivity_along_a_b_c": {"PBEsol on the r²SCAN+rVV10 structure": [5.22, 5.22, 5.07], "PBEsol": [5.22, 5.22, 5.1], "LDA": [5.19, 5.19, 5.04]}, "along b (the most polarisable axis in PBEsol)": {"static_permittivity's_numerical_range": {"r²SCAN+rVV10": [57.8, 73.2], "PBEsol": [82.6, 136], "LDA": [42.8, 50.1]}, "permittivity_between_fields_of_±1_MV_per_cm": {"r²SCAN+rVV10": 50.5, "PBEsol": 58.3, "LDA": 41.4}, "polarisation_gained_in_each_field_uC_per_cm2": {"r²SCAN+rVV10": [4.38, 4.38], "PBEsol": [5.07, 5.07], "LDA": [3.58, 3.58]}, "energy_stored_in_each_field_J_per_cm3": {"r²SCAN+rVV10": [1.95, 1.95], "PBEsol": [2.04, 2.04], "LDA": [1.7, 1.7]}}, "soft_mode_along_a_b_c_per_cm": {"r²SCAN+rVV10": [44, 44, 315], "PBEsol": [37, 37, 303], "LDA": [45, 45, 369]}, "its_share_of_the_ions'_permittivity": {"r²SCAN+rVV10": [0.23, 0.23, 0.13], "PBEsol": [0.4, 0.4, 0.12], "LDA": [0.14, 0.14, 0.21]}, "the_cell's_lowest_and_highest_optical_vibration_per_cm": {"PBEsol": [37, 793]}, "gap_eV": {"r²SCAN+rVV10": 2.66, "PBEsol": 2.29, "LDA": 2.28, "HSE06": 3.85, "dielectric-dependent hybrid": 4.06}, "dielectric-dependent_hybrid's_share_of_exact_exchange": 0.193, "space_group": {"r²SCAN+rVV10": "P222_1", "PBEsol": "P222_1", "LDA": "P222_1"}, "a_b_c_A": {"r²SCAN+rVV10": [3.867, 3.867, 10.014], "PBEsol": [3.868, 3.868, 10.094], "LDA": [3.836, 3.836, 10.021]}, "angles_deg": {"r²SCAN+rVV10": [90.0, 90.0, 90.0], "PBEsol": [90.0, 90.0, 90.0], "LDA": [90.0, 90.0, 90.0]}, "volume_per_formula_unit_A3": {"r²SCAN+rVV10": 37.45, "PBEsol": 37.76, "LDA": 36.86}, "mean_polar_shift_of_Ti_along_a_b_c_A": {"r²SCAN+rVV10": [0.0, 0.0, 0.0], "PBEsol": [0.0, 0.0, 0.0], "LDA": [0.0, 0.0, 0.0]}, "what_explains_them_in_r²SCAN+rVV10": {"by_element": {"Sn": {"mean_bond_A": 2.042, "shortest_bond_A": 1.996, "coordination": 5.9, "largest_shift_A": 0.07, "mean_PBEsol_born_charge_along_a_b_c_e": [4.43, 4.43, 4.63]}, "Ti": {"mean_bond_A": 1.963, "shortest_bond_A": 1.933, "coordination": 6.0, "largest_shift_A": 0.1, "mean_PBEsol_born_charge_along_a_b_c_e": [5.85, 5.85, 4.94]}, "O": {"largest_shift_A": 0.15, "mean_PBEsol_born_charge_along_a_b_c_e": [-2.57, -2.57, -2.39]}}, "framework's_bonds": {"ideal": 48, "lost": 0, "new": 0}, "valence_edge": {"over_the_mean_potential_at_the_oxygen_cores_eV": 122.37, "elements'_shares": {"O": 0.96}}, "conduction_edge": {"over_the_mean_potential_at_the_oxygen_cores_eV": 125.03, "elements'_shares": {"Ti": 0.98}}}, "changes": {"from": "anatase TiO₂, stress-free", "1000 over the mean static permittivity": {"r²SCAN+rVV10": 0.2, "PBEsol": -5.2, "LDA": 6.1, "methods_agree_on_the_sign": "no"}, "the permittivity between fields of ±1 MV/cm along the most polarisable axis": {"r²SCAN+rVV10": -6.8, "PBEsol": -4.3, "LDA": -11.7, "methods_agree_on_the_sign": "yes"}, "the gap, in eV": {"r²SCAN+rVV10": 0.11, "PBEsol": 0.15, "LDA": 0.17, "HSE06": 0.16, "dielectric-dependent hybrid": 0.56, "methods_agree_on_the_sign": "yes"}}, "r²SCAN+rVV10_structure": {"cell_A": [[3.868, 3.869, 0.0], [3.866, -3.866, 0.0], [0.0, 0.0, -10.014]], "fractional_positions": {"Sn": "0.9948 0.5000 0.5000; 0.5052 0.0000 0.5000; 0.2500 0.2500 0.2429; 0.2500 0.7500 0.7571", "Ti": "0.9953 0.0000 0.0000; 0.7500 0.2500 0.7605; 0.7500 0.7500 0.2395; 0.5047 0.5000 0.0000", "O": "0.9905 0.5066 0.2888; 0.9905 0.4934 0.7112; 0.9940 0.0069 0.8037; 0.5095 0.9934 0.2888; 0.2500 0.2500 0.0373; 0.2500 0.2500 0.4490; 0.5095 0.0066 0.7112; 0.9940 0.9931 0.1963; 0.2500 0.7500 0.5510; 0.2500 0.7500 0.9627; 0.5060 0.4931 0.8037; 0.7500 0.2500 0.5567; 0.7500 0.7500 0.0407; 0.7500 0.7500 0.4433; 0.7500 0.2500 0.9593; 0.5060 0.5069 0.1963"}}, "notes_on_the_results": {"doubts": ["In PBEsol a vibration that carries a dipole is so soft that the static permittivity along b (the most polarisable axis in PBEsol) is uncertain by more than 20%."]}, "run_times": ["a search with the learned potential PET-MAD (24 atoms): 97 s on 16 vCPUs (Intel Xeon).", "PBEsol relaxation in VASP, 2 runs (24 atoms): 161 to 401 s each on 16 vCPUs (AMD EPYC).", "PBEsol forces on displaced atoms in VASP, 2 runs (24 atoms): 1,332 to 1,561 s each on 16 vCPUs (AMD EPYC).", "r²SCAN+rVV10 relaxation in VASP (24 atoms): 1,118 s on 16 vCPUs (AMD EPYC).", "PBEsol permittivity and Born charges by perturbation theory in VASP, 2 runs (24 atoms): 917 to 1,084 s each on 16 vCPUs (AMD EPYC).", "r²SCAN+rVV10 forces on displaced atoms in VASP, 2 runs (24 atoms): 1,340 to 1,612 s each on 16 vCPUs (AMD EPYC, Intel Xeon).", "r²SCAN+rVV10 relaxation under constant forces in VASP (24 atoms): 976 s on 16 vCPUs (AMD EPYC).", "r²SCAN+rVV10 levels on a fine mesh in VASP (24 atoms): 694 s on 16 vCPUs (AMD EPYC).", "PBEsol relaxation under constant forces in VASP (24 atoms): 221 s on 16 vCPUs (Intel Xeon).", "PBEsol levels on a fine mesh in VASP, 2 runs (24 atoms): 231 to 279 s each on 16 vCPUs (AMD EPYC).", "LDA relaxation in VASP (24 atoms): 200 s on 16 vCPUs (AMD EPYC).", "LDA forces on displaced atoms in VASP, 2 runs (24 atoms): 149 to 1,466 s each on 16 vCPUs (AMD EPYC).", "LDA permittivity and Born charges by perturbation theory in VASP (24 atoms): 929 s on 16 vCPUs (AMD EPYC).", "LDA relaxation under constant forces in VASP (24 atoms): 138 s on 16 vCPUs (AMD EPYC).", "LDA levels on a fine mesh in VASP (24 atoms): 273 s on 16 vCPUs (AMD EPYC).", "HSE06 single point in VASP (24 atoms): 532 s on 32 vCPUs (Intel Xeon).", "dielectric-dependent hybrid single point in VASP (24 atoms): 867 s on 32 vCPUs (AMD EPYC)."]}